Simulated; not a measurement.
{"formula": "CsCrF3", "space_group": "I4/mcm", "property": "magnetic ordering temperature, exchange couplings and magnons", "method": {"name": "r²SCAN+U (U = 1 eV on Cr) fit to collinear orders' energies, with a classical Monte Carlo", "program": "The DFT code and UppASD 6.0.2", "known_error": "On oxides and fluorides with a U it was mostly too low, and came within a quarter of the measured ordering temperature for 7 of 9 in our first test but only 1 of 11 in a second, where it gave 0.1 to 2 times the measured one, and it was far too high for a ferromagnetic iodide."}, "notes": ["The couplings are from the energies of collinear orders, with the relaxed crystal held. 14 runs were made, in cells of up to 20 atoms. The k-meshes have 30 to 75 points.", "The magnons are from linear spin-wave theory without anisotropy.", "The Curie–Weiss temperature is much rougher than an ordering temperature, and can have the wrong sign where couplings compete.", "A coupling's neighbours are the number of such pairs that an atom of its first site has, on average.", "With the same couplings, quantum spins S would have mean-field and Curie–Weiss temperatures (S + 1)/S times as large as these classical ones.", "With a U the couplings and magnons may still be too strong. Classical spins order too low, which can hide that in the temperature.", "The remaining notes are on the crystal's structure and ground state.", "In our tests on five chlorides and bromides, the gap in r²SCAN with a U was up to 1.5 eV too narrow. We have tested no fluoride, whose gap may be several eV too narrow.", "r²SCAN+U can choose the wrong magnetic order, or give one to a crystal that really has none."], "caution": "The crystal's structure or ground state is in some doubt; see the notes after the results.", "values": {"neel_temperature_K": 71, "mean_field_temperature_K": 100, "curie_weiss_temperature_K": 45, "model_keeps_the_order": true, "magnon_bandwidth_meV": 22, "fastest_magnon_speed_km_per_s": 2.9, "slowest_magnon_speed_km_per_s": 2.0, "mean_spins_with_what_they_induce_μB": {"Cr": 4.0}, "chief_couplings": [{"pair": "Cr–Cr", "distance_Å": 4.05, "neighbours": 2, "spins": "opposed", "J_meV": -3.4}, {"pair": "Cr–Cr", "distance_Å": 4.57, "neighbours": 4, "spins": "parallel", "J_meV": 4.73}, {"pair": "Cr–Cr", "distance_Å": 6.1, "neighbours": 4, "spins": "opposed", "J_meV": -0.06}, {"pair": "Cr–Cr", "distance_Å": 6.46, "neighbours": 4, "spins": "parallel", "J_meV": 0.03}, {"pair": "Cr–Cr", "distance_Å": 8.1, "neighbours": 2, "spins": "parallel", "J_meV": -0.13}]}, "structure": {"cell": {"a": 6.456, "c": 8.098}, "sites": [["Cs", "4a", 0, 0, 0.25], ["Cr", "4d", 0, 0.5, 0], ["F", "4b", 0, 0.5, 0.25], ["F", "8h", 0.215, 0.715, 0]], "relaxed_in": "r²SCAN+U (U = 1 eV on Cr)", "starting_structure": "a calculated one from the Alexandria database"}, "ground_state": {"method": "r²SCAN+U", "program": "dft", "energy_above_hull_meV_per_atom": 41, "magnetic_order": "antiferromagnetic"}, "notes_on_the_results": {"notes": ["They are fitted to E = −Σ J e·e over pairs of unit vectors, so a positive J favours parallel spins. There are 7 couplings, out to 8.1 Å, which take in those of longer bonds. Of the couplings, 2 are too small to tell from none, and taken as none. The fit misses the energies by 0.02 meV per spin, where those energies span 26 meV per spin.", "All of one atom's couplings add up to: Cr +25.8 meV. In such a sum each counts as positive where it favours this order. In the model, parallel spins lie 7.0 meV per spin above this order, with the structure held.", "In the model this order is stable against every small turn, so no spiral, canting or other order lies lower.", "The remaining notes are on the crystal's structure and ground state.", "The lowest calculated mixture of competing phases rests on the fitted energy of Cr, with which that metal's compounds are usually off by 0.1 eV for each of its atoms, and seldom by over 0.3. Alloys and other metal-rich compounds of Cr are left out in r²SCAN+U, and one of them might lower the mixture."]}, "run_times": {"this_property": ["r²SCAN+U single point, 13 runs (spin-polarised): from 11 s (10 atoms, 75 k-points) to 33 s (20 atoms, 32 k-points) on 4 vCPUs (Intel Xeon), summing to 4.8 min.", "r²SCAN+U single point (20 atoms, 30 k-points, spin-polarised): 20 s on 16 vCPUs (Intel Xeon).", "UppASD, classical Heisenberg Monte Carlo temperature scan with the model's ground state and spin waves (4 spins and 32 couplings per cell, supercells of some thousands of spins): 15 s on 16 vCPUs (Intel Xeon).", "Together these used 29 vCPU-minutes."]}}